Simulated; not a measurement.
{"formula": "RbZnPS4", "space_group": "P2_1/m", "property": "band gap", "method": {"name": "HSE06, without phonons or spin–orbit coupling, but for the values that name the coupling", "program": "dft", "known_error": "In our tests on 150 semiconductors to which it gave 1 to 4 eV, HSE06 missed the measured gap by 0.3 eV on average, and was up to about 1 eV too narrow in ionic ones."}, "notes": ["Coordinates of k are in the reciprocal axes of the conventional cell."], "structure": {"cell": {"a": 5.829, "b": 7.125, "c": 8.843, "beta": 106.74}, "sites": [["Rb", "2e", 0.2213, 0.25, 0.3991], ["Zn", "2e", 0.1848, 0.25, 0.8344], ["P", "2e", 0.667, 0.25, 0.8034], ["S", "2e", 0.8181, 0.25, 0.6194], ["S", "2e", 0.9527, 0.25, 1.0033], ["S", "4f", 0.4476, 0.0217, 0.7882]], "relaxed_in": "r²SCAN+rVV10", "starting_structure": "a calculated one from the Alexandria database"}, "values": {"band_gap_eV": 3.21, "gap_type": "indirect", "valence_top_at": "zone-boundary point k = (0, 0, 0.5)", "conduction_bottom_at": "zone-boundary point k = (0.5, 0, 0)", "least_direct_gap_eV": 3.32, "least_direct_gap_at": "zone-boundary point k = (0, 0, 0.5)", "band_gap_with_spin_orbit_eV": 3.21}, "ground_state": {"method": "r²SCAN+rVV10", "program": "dft", "energy_above_hull_meV_per_atom": 64, "band_gap_eV": 2.45, "magnetic_order": "none"}, "notes_on_the_results": {"notes": ["Spin–orbit coupling doesn't change the gap in r²SCAN on this structure, and so is taken not to change HSE06's."]}, "run_times": {"this_property": ["HSE06 single point with band energies (14 atoms, 30 k-points, bands at 4 k-points): 24 s on 16 vCPUs (Intel Xeon).", "r²SCAN single point (14 atoms, 30 k-points): 13 s on 4 vCPUs (Intel Xeon).", "r²SCAN single point (14 atoms, 120 k-points): 6 s on 16 vCPUs (Intel Xeon).", "r²SCAN single point with band energies (14 atoms, 30 k-points, bands at 75 k-points): 15 s on 16 vCPUs (Intel Xeon).", "r²SCAN single point with band energies (14 atoms, 30 k-points, bands at 10 k-points): 19 s on 4 vCPUs (Intel Xeon).", "r²SCAN+SOC single point with band energies (14 atoms, 30 k-points, with a search for the band edges over many further k-points): 12 s on 16 vCPUs (Intel Xeon).", "Together these used 17 vCPU-minutes.", "Of these, the runs added for a study of the band edges with spin–orbit coupling (methods run: r²SCAN, r²SCAN+SOC) used 11 vCPU-minutes.", "A calculation may also rest on runs that weren't added for it."]}}